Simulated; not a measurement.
{"formula": "Ca2Rh3Au", "space_group": "R-3m", "property": "Mössbauer parameters", "of": {"nucleus": "197Au"}, "method": {"name": "r²SCAN", "program": "dft", "known_error": "Those of linear gold(I) were 11 to 38% too small, and those of square-planar gold(III) up to 1.9 mm/s off, most of all where the measured one is near zero. These runs use the DFT code's usual PAW data, as the ground state did."}, "notes": ["The hyperfine field rests on the calculated magnetic order, leaves out its orbital and dipolar parts, which can be as large, and isn't given as a value. It has hardly been tested at this nucleus, and may be several times off.", "Spin–orbit coupling is left out, which can move the gradients at and beside Au. In our tests it moved some heavy elements' by next to nothing, and Bi's in Bi₂Se₃ by over half.", "The gradients are those of the magnetic state, whose order, uneven filling of the orbitals or slight distortion can give a site a gradient or an asymmetry that the structure's symmetry forbids.", "The line was fitted to shifts from −1.47 to +2.45 mm/s, so one outside that range may be further off."], "caution": "The crystal's structure or ground state is in some doubt; see the notes after the results.", "structure": {"cell": {"a": 5.353, "c": 13.314}, "sites": [["Ca", "6c", 0, 0, 0.3783], ["Rh", "9d", 0.5, 0, 0.5], ["Au", "3a", 0, 0, 0]], "relaxed_in": "r²SCAN", "starting_structure": "a guess, made by putting other elements into another crystal's structure, and relaxing or resizing it with learned potentials"}, "values": {"sites": {"Au": {"isomer_shift_mm_per_s": null, "quadrupole_splitting_mm_per_s": -3.47, "Vzz_1e21_V_per_m2": -32.7, "asymmetry": 0, "Vzz_axis": "along c", "contact_hyperfine_field_T": null}}}, "ground_state": {"method": "r²SCAN", "program": "dft", "energy_above_hull_meV_per_atom": 1, "magnetic_order": "antiferromagnetic"}, "notes_on_the_results": {"notes": ["The parameters are for atoms at rest. Velocities are for the γ ray of 77.3 keV. The splitting has the sign of eQVzz, for the ground level's tabulated quadrupole moment Q of +547 mb (Stone, IAEA, INDC(NDS)-0833, 2021).", "At Au the isomer shift comes out as +5.07 mm/s.", "At Au the calculation gives a contact hyperfine field of zero.", "By Löwdin's projections in the DFT code, Au's d orbitals hold 9.56 electrons, and dxy + dx²−y² − (dxz + dyz)/2 − dz² is +0.08, with z along the axis of Vzz. These counts move charge from anions to cations, so they compare only between sites with like neighbours, and to about 0.03 electron. A positive imbalance makes Vzz more positive, but uneven p orbitals, which aren't counted, often outweigh it.", "The isomer shift is against a source in Pt, from the density at the nucleus by a straight line that is fitted to the measured shifts of 12 sites. It misses those by nearly a fifth of their range, so the shift isn't given as a value.", "The remaining notes are on the crystal's structure and ground state.", "Only some starts reach its moments, and DFT often gives such a metal moments that the real one lacks, so this one's may not be real."]}, "run_times": {"this_property": ["r²SCAN single point with electric field gradients (12 atoms, 864 k-points, spin-polarised): 1.9 min on 16 vCPUs (Intel Xeon).", "r²SCAN single point with electric field gradients on a coarser k-mesh as a check (12 atoms, 500 k-points, spin-polarised): 84 s on 4 vCPUs (Intel Xeon).", "r²SCAN single point (12 atoms, 512 k-points, spin-polarised): 26 s on 16 vCPUs (AMD EPYC).", "Together these used 43 vCPU-minutes."]}}